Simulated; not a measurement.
{"formula": "CaLa2Ru", "space_group": "R-3m", "property": "electric field gradients and quadrupole couplings", "method": {"name": "r²SCAN", "program": "dft", "known_error": "In our tests on 74 crystals, 83 quadrupole couplings of various elements lay typically 10% from the measured ones, and within 25% four times in five, though small ones can be far off."}, "notes": ["The gradients are for atoms at rest. Vzz is the tensor's principal value of largest size. A coupling is the size of eQVzz/h, for the isotope's tabulated quadrupole moment Q (Stone, IAEA, INDC(NDS)-0833, 2021)."], "caution": "Some of these results are doubtful; see the notes after them.", "values": {"sites": {"Ca": {"Vzz_1e21_V_per_m2": 1.03, "asymmetry": 0.0, "isotope": "43Ca", "quadrupole_coupling_size_MHz": 1.02, "highest_NQR_line_MHz": 0.218}, "La": {"Vzz_1e21_V_per_m2": 1.47, "asymmetry": 0.0, "Vzz_axis": "along c", "isotope": "139La", "quadrupole_coupling_size_MHz": 7.34, "highest_NQR_line_MHz": 1.57}, "Ru": {"Vzz_1e21_V_per_m2": -1.8, "asymmetry": 0.0, "isotope": "101Ru", "quadrupole_coupling_size_MHz": 20.1, "highest_NQR_line_MHz": 6.02}}}, "structure": {"cell": {"a": 4.108, "c": 29.594}, "sites": [["Ca", "3a", 0, 0, 0], ["La", "6c", 0, 0, 0.2182], ["Ru", "3b", 0, 0, 0.5]], "relaxed_in": "r²SCAN", "starting_structure": "a calculated one from the Alexandria database"}, "ground_state": {"method": "r²SCAN", "program": "dft", "energy_above_hull_meV_per_atom": 85, "magnetic_order": "none"}, "notes_on_the_results": {"notes": ["At Ca and Ru, a coarser mesh of k-points may change the gradient by up to a quarter, or by 0.04 × 10²¹ V/m² where it is small.", "The remaining notes are on the crystal's structure and ground state.", "Another structure of this formula, one from Alexandria in space group C2/m, lies 52 meV per atom below the crystal."]}, "run_times": {"this_property": ["r²SCAN single point with electric field gradients, 2 runs (4 atoms): 10 s (3,267 k-points) and 23 s (7,744 k-points) on 16 vCPUs (Intel Xeon)."]}}